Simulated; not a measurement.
{"material": "amorphous Si oxynitride with 21% N", "nominal_atomic_percent": {"N": 13.53, "O": 50.89, "Si": 35.59}, "how_its_cells_were_made": "The learned potential PET-MAD-S 1.6 cooled 6 melts of about 103 atoms (starting temperature 4000 to 4400 K) at 88 to 96 K/ps, with its pressure corrected to DFT's, to 45% of their starting temperature, and then to 300 K in a few ps. VASP, in r²SCAN+rVV10 without spin, then relaxed each glass's atoms and volume at 0 K. Springs kept the hot anions from pairing. So fast a quench leaves more disorder than a real glass has, and the composition may really crystallise or unmix.", "cells": 6, "density": {"method": "The volume that VASP's r²SCAN+rVV10 gave after the learned potential's quench.", "known_error": "It was 4% from the measured density (root mean square) in 45 oxide glasses and dense films.", "g_per_cm3": 2.33}, "thermal_conductivity": {"method": "Calculated by the harmonic theory of Allen and Feldman, in r²SCAN+rVV10 without spin, by our plane-wave PAW DFT code. That relaxed each cell's atoms again at its volume, to 0.003 eV/Å, and found its force constants by perturbation theory, at 500 eV and Γ. They were interpolated to 4×4×4 wavevectors, with the long-ranged forces of the Born charges. A mode's diffusivity sums its couplings to the others by the heat flux, and we gave that sum's delta function a Gaussian's standard deviation of 1.5 to 1.6 meV, which is four spacings of the lower half of the modes. The modes have Bose–Einstein statistics, and the structure is frozen at every temperature. Anharmonicity, the long free paths of sound waves, any electrons' heat and a film's interfaces are left out.", "known_error": "It usually reads low, and it failed its check on films. For about 55 bulk oxide glasses at room temperature, it gave a median 0.8 of the measured value, and 0.65 to 1.1 for eight in ten. About a quarter of those were measured as diffusivities, which we multiplied by our own heat capacities. For 19 oxide and nitride films the median was 0.8 too, but that range was 0.5 to 1.6, and it predicted the changes between one laboratory's films no better than assuming none. In–Zn and In–Ga–Zn oxides read 0.45 to 0.75, and no oxide of Hf or Zr could be checked. Other temperatures are nearly unchecked, and the cold values can be much lower still, as Si₃N₄'s was at 100 K.", "numerical_tests": "In tests on three to fourteen oxide cells each, other k-points, a higher cutoff or HSE06 moved the value at 300 K by under 2%. Twice the atoms moved Al₂O₃'s by 2%, and SiO₂'s by −1 ± 8%. VASP's force constants, with our own sum, agreed within 3% in two cells.", "cautions": ["Some of these results are doubtful; see the notes after them."], "at_300_k_w_per_m_k": 0.916, "its_standard_error_over_the_cells": 0.02, "by_cell_at_300_k_w_per_m_k": {"1": 0.895, "2": 0.92, "3": 0.996, "4": 0.914, "5": 0.843, "6": 0.924}, "thermal_diffusivity_at_300_k_mm2_per_s": 0.544, "by_temperature_w_per_m_k": {"100 K": 0.418, "150 K": 0.605, "200 K": 0.74, "250 K": 0.84, "300 K": 0.916, "400 K": 1.02, "500 K": 1.09, "600 K": 1.13}, "notes_on_the_results": {"cautions": ["In cell 1, some interpolated modes away from Γ are imaginary, and are left out.", "In cell 6, halving or doubling the Gaussian changes the value at 100 K by 11%."]}}, "minimum_thermal_conductivity": {"method": "Cahill and Pohl's formula, for comparison, with the speeds of sound from Voigt's averages of VASP's r²SCAN+rVV10 elastic constants. For those a learned potential proposed how the ions follow a strain.", "known_error": "For about 75 oxides and nitrides, the value at 300 K was a median 1.0 times the measured one, and 0.7 to 1.6 for eight in ten. Such cells' Young's moduli average about a fifth under the measured ones, so the speeds are probably a tenth low.", "longitudinal_and_transverse_speeds_km_per_s": [6.47, 3.9], "at_300_k_w_per_m_k": 1.1, "at_high_temperature_w_per_m_k": 1.3}, "thermodynamics": {"method": "Our harmonic sums over the same r²SCAN+rVV10 modes of our DFT code, at constant volume.", "known_error": "They weren't checked against measurements. They leave out anharmonicity, expansion, the glass transition and the configurational entropy.", "heat_capacity_j_per_g_k": {"100 K": 0.235, "150 K": 0.385, "200 K": 0.516, "250 K": 0.628, "300 K": 0.722, "400 K": 0.868, "500 K": 0.967, "600 K": 1.03}, "vibrational_entropy_at_300_k_j_per_k_and_mole_of_atoms": 12.9, "zero_point_energy_mev_per_atom": 106.0}, "vibrations": {"method": "Our sums over the same harmonic r²SCAN+rVV10 modes and Allen–Feldman diffusivities of our DFT code, with the cells pooled. A participation ratio is 1 where all atoms share a mode's energy equally.", "known_error": "They weren't checked against measurements. In four cells of various glasses, VASP's wavenumbers agreed within about 5 cm⁻¹ (root mean square). So small a cell describes the lowest band poorly, and overstates a localised mode's participation ratio.", "columns": ["per cent of the modes", "their mean diffusivity in mm²/s", "per cent of the conductivity at 300 K", "their mean participation ratio at Γ", "per cent of the infrared intensity at Γ, by the Born charges of every cell"], "by_wavenumber_per_cm": {"0 to 100": [4.2, 1.071, 14.1, 0.45, 0.0], "100 to 200": [10.6, 0.807, 25.8, 0.49, 0.2], "200 to 300": [12.0, 0.637, 21.6, 0.47, 0.9], "300 to 400": [13.4, 0.499, 16.8, 0.49, 3.9], "400 to 500": [11.6, 0.362, 9.2, 0.46, 8.3], "500 to 600": [5.7, 0.324, 3.4, 0.38, 3.3], "600 to 700": [5.8, 0.381, 3.3, 0.36, 3.2], "700 to 800": [7.7, 0.283, 2.6, 0.31, 7.5], "800 to 900": [7.2, 0.174, 1.2, 0.25, 10.3], "900 to 1000": [5.1, 0.123, 0.4, 0.12, 17.7], "1000 to 1100": [7.3, 0.206, 0.8, 0.19, 27.0], "1100 to 1200": [6.4, 0.274, 0.7, 0.19, 12.6], "1200 to 1300": [2.6, 0.206, 0.2, 0.08, 4.0], "1300 to 1400": [0.4, 0.063, 0.0, 0.02, 1.0]}}, "dielectric_response": {"method": "Perturbation theory in r²SCAN+rVV10 by our DFT code, on a shifted 2×2×2 mesh, with the ions' part from the harmonic modes at Γ. One soft mode can dominate that part in a cell, so these are medians over every cell.", "known_error": "These weren't themselves checked against measurements. In 356 oxide cells both constants were a median 2% above those of a method in VASP, whose static constant erred by about 25% against measured oxides. That one was 1.6 to 1.8 times too high for five of nine films with much La or Zr, and only 0.4 to 0.6 of the four highest measured constants, those of Nb₂O₅, SrTa₂O₆, LaLuO₃ and a bismuth borate.", "electronic_dielectric_constant": 2.43, "static_dielectric_constant": 4.52, "mean_born_charges_e": {"N": -1.97, "O": -1.68, "Si": 3.16}}, "run_times": ["r²SCAN+rVV10 relaxation, perturbation theory with a field and Allen–Feldman sums in our DFT code, 6 runs (101 to 104 atoms): 406 to 502 s each on 16 vCPUs (AMD EPYC)."]}